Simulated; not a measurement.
{"formula": "TiV6Mn2", "space_group": "C2/m", "property": "orbital make-up of the electronic states", "method": {"name": "r²SCAN, with Löwdin's projections of the states", "program": "our DFT code", "known_error": "In our tests on 61 crystals, our DFT code and VASP agreed within 0.05 eV on a centre and 1 point on a share nine times in ten, but another choice of orbitals often changes a share by 10 to 60% of itself, and typically moves a centre by 0.1 eV, or by 0.3 for an early metal's d and 0.7 for a metal's p."}, "notes": ["Our DFT code projects the states on free atoms' orbitals, made orthogonal by Löwdin's method, and our own script averages over energy, so counts and shares are approximate.", "A shell's centre is the mean energy of the middle 80% of its filled states, over all its element's atoms, and its marks are the means around their 10% and 90% points. Its count includes its share of the bonds, so a formally empty shell has one too.", "Energies are from the Fermi level, and states are counted down to −12 eV, or −17 for Ti 3d and V 3d. A shell may have gaps between its marks, so its centre is a mean and needn't be a level. Weight in a distant band can pull a mark far out, and the centre too.", "Densities of states are of both spins, and are converged to about 5%, except beside narrow peaks and in dips. Those at the Fermi level are averaged over about 0.1 eV, so beside a steep edge they take in its tail.", "The rest of the states lies in shells that aren't named, such as most elements' outer s, or in no orbital, as between the atoms. Most metals' empty p shells aren't projected on, so their neighbours' counts and shares take in part of that weight."], "values": {"filled_shells": {"Ti 3d": {"electrons_per_atom": 3.0, "centre_eV": -1.72, "lower_mark_eV": -3.3, "upper_mark_eV": -0.4}, "V 3d": {"electrons_per_atom": 4.0, "centre_eV": -1.58, "lower_mark_eV": -3.2, "upper_mark_eV": -0.3}, "Mn 3d": {"electrons_per_atom": 6.0, "centre_eV": -1.72, "lower_mark_eV": -3.1, "upper_mark_eV": -0.7}}, "states_at_the_fermi_level_per_eV_per_atom": 0.92, "mean_states_per_eV_per_atom_in_ranges_from_the_fermi_level": {"−1.5 to 0 eV": 1.53, "−0.3 to 0 eV": 1.18, "0 to 0.3 eV": 0.77, "0 to 1.5 eV": 0.81}, "shares_at_the_fermi_level_percent": {"V 3d": 67, "Mn 3d": 10, "Ti 3d": 7, "the rest": 15}, "states_at_the_fermi_level_per_eV_per_atom_of_its_element": {"Ti 3d": 0.6, "V 3d": 0.92, "Mn 3d": 0.42}}, "structure": {"cell": {"a": 9.488, "b": 2.915, "c": 8.943, "beta": 110.84}, "sites": [["Ti", "2a", 0, 0, 0], ["V", "4i", 0.006, 0, 0.3291], ["V", "4i", 0.3222, 0, 0.1169], ["V", "4i", 0.3299, 0, 0.4364], ["Mn", "4i", 0.3314, 0, 0.7709]], "relaxed_in": "r²SCAN", "starting_structure": "a calculated one from the Alexandria database"}, "ground_state": {"method": "r²SCAN", "program": "our DFT code", "energy_above_hull_meV_per_atom": 38, "magnetic_order": "none"}, "notes_on_the_results": {"notes": ["Within 1.5 eV of the Fermi level the density of states, per eV and atom and averaged over about 0.1 eV, is highest (2.03) at the lower end of that range. Within 1.5 eV of the Fermi level it is lowest (0.52) at +0.75 eV."]}, "run_times": {"this_property": ["Our DFT code, r²SCAN single point with density of states (9 atoms, 13×13×13 k-mesh, 24×24×24 k-mesh for the density of states): 2.8 min on 16 vCPUs (AMD EPYC)."]}}